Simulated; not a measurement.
{"formula": "UO2(NO3)2·6H2O", "space_group": "Cmc2_1", "property": "electric field gradients and quadrupole couplings", "method": {"name": "r²SCAN+rVV10", "program": "dft", "known_error": "In our tests on 74 crystals, 83 quadrupole couplings of various elements lay typically 10% from the measured ones, and within 25% four times in five, though small ones can be far off."}, "notes": ["The gradients are for atoms at rest. Vzz is the tensor's principal value of largest size. A coupling is the size of eQVzz/h, for the isotope's tabulated quadrupole moment Q (Stone, IAEA, INDC(NDS)-0833, 2021). A site's number counts its element's sites in the structure's order. The gradients are calculated with harder PAW data than usual, which can change the gradients at elements other than U by about a tenth.", "Spin–orbit coupling is left out, which can move the gradients at and beside U. In our tests it moved some heavy elements' by next to nothing, and Bi's in Bi₂Se₃ by over half.", "Our tests had no ²H, and no ¹⁴N in a molecule. Where water or a CH₃, NH₃ or NH₄ group turns, a measured coupling is an average, and can be far smaller.", "The remaining notes are on the crystal's structure and ground state.", "Where empty 5f levels set the gap, that in r²SCAN+rVV10 can be far narrower than a hybrid functional's, and we haven't tested it against measurement.", "With spin–orbit coupling a gap in r²SCAN+rVV10 is usually too narrow, so it needn't be nearer the real one than the gap without."], "caution": "Some of these results are doubtful; see the notes after them.", "values": {"sites": {"N1": {"Vzz_1e21_V_per_m2": 0.42, "asymmetry": 0.52, "isotope": "14N", "quadrupole_coupling_size_MHz": 0.206, "highest_NQR_line_MHz": 0.181}, "N2": {"Vzz_1e21_V_per_m2": -0.199, "asymmetry": 0.27, "isotope": "14N", "quadrupole_coupling_size_MHz": 0.099, "highest_NQR_line_MHz": 0.081}, "H1": {"Vzz_1e21_V_per_m2": 4.03, "asymmetry": 0.08, "isotope": "2H", "quadrupole_coupling_size_MHz": 0.279, "highest_NQR_line_MHz": 0.215}, "H2": {"Vzz_1e21_V_per_m2": 3.63, "asymmetry": 0.11, "isotope": "2H", "quadrupole_coupling_size_MHz": 0.251, "highest_NQR_line_MHz": 0.195}, "H3": {"Vzz_1e21_V_per_m2": 2.88, "asymmetry": 0.15, "isotope": "2H", "quadrupole_coupling_size_MHz": 0.199, "highest_NQR_line_MHz": 0.157}, "H4": {"Vzz_1e21_V_per_m2": 2.82, "asymmetry": 0.17, "isotope": "2H", "quadrupole_coupling_size_MHz": 0.195, "highest_NQR_line_MHz": 0.155}, "H5": {"Vzz_1e21_V_per_m2": 2.83, "asymmetry": 0.17, "isotope": "2H", "quadrupole_coupling_size_MHz": 0.195, "highest_NQR_line_MHz": 0.155}, "H6": {"Vzz_1e21_V_per_m2": 2.8, "asymmetry": 0.15, "isotope": "2H", "quadrupole_coupling_size_MHz": 0.194, "highest_NQR_line_MHz": 0.152}, "U": {"Vzz_1e21_V_per_m2": 103, "asymmetry": 0.43, "Vzz_axis": "towards a neighbouring O"}, "O1": {"Vzz_1e21_V_per_m2": -20.0, "asymmetry": 0.96, "isotope": "17O", "quadrupole_coupling_size_MHz": 12.4, "highest_NQR_line_MHz": 3.29}, "O2": {"Vzz_1e21_V_per_m2": 20.3, "asymmetry": 0.79, "isotope": "17O", "quadrupole_coupling_size_MHz": 12.6, "highest_NQR_line_MHz": 3.44}, "O3": {"Vzz_1e21_V_per_m2": -0.68, "asymmetry": 0.29, "isotope": "17O", "quadrupole_coupling_size_MHz": 0.419, "highest_NQR_line_MHz": 0.124}, "O4": {"Vzz_1e21_V_per_m2": -0.77, "asymmetry": 0.41, "isotope": "17O", "quadrupole_coupling_size_MHz": 0.474, "highest_NQR_line_MHz": 0.138}, "O5": {"Vzz_1e21_V_per_m2": 20.4, "asymmetry": 0.55, "isotope": "17O", "quadrupole_coupling_size_MHz": 12.6, "highest_NQR_line_MHz": 3.6}, "O6": {"Vzz_1e21_V_per_m2": 20.2, "asymmetry": 0.61, "isotope": "17O", "quadrupole_coupling_size_MHz": 12.5, "highest_NQR_line_MHz": 3.53}, "O7": {"Vzz_1e21_V_per_m2": -13.1, "asymmetry": 0.58, "isotope": "17O", "quadrupole_coupling_size_MHz": 8.09, "highest_NQR_line_MHz": 2.29}, "O8": {"Vzz_1e21_V_per_m2": -12.2, "asymmetry": 0.92, "isotope": "17O", "quadrupole_coupling_size_MHz": 7.57, "highest_NQR_line_MHz": 2.03}, "O9": {"Vzz_1e21_V_per_m2": -12.1, "asymmetry": 0.84, "isotope": "17O", "quadrupole_coupling_size_MHz": 7.49, "highest_NQR_line_MHz": 2.03}}}, "structure": {"cell": {"a": 12.788, "b": 7.8, "c": 11.076}, "sites": [["N", "4a", 0, 0.0106, 0], ["N", "4a", 0, 0.2914, 0.296], ["H", "8b", 0.1309, 0.2923, 0.5802], ["H", "8b", 0.1303, 0.0507, 0.241], ["H", "8b", 0.2005, 0.1006, 0.6933], ["H", "8b", 0.2307, 0.3174, 0.9797], ["H", "8b", 0.2308, 0.4293, 0.8562], ["H", "8b", 0.236, 0.3605, 0.6401], ["U", "4a", 0, 0.3659, 0.9121], ["O", "4a", 0, 0.1416, 0.525], ["O", "4a", 0, 0.1463, 0.2511], ["O", "4a", 0, 0.2742, 0.7659], ["O", "4a", 0, 0.4581, 0.059], ["O", "8b", 0.084, 0.0947, 0.9855], ["O", "8b", 0.0839, 0.3676, 0.3207], ["O", "8b", 0.1862, 0.3749, 0.9185], ["O", "8b", 0.2033, 0.2639, 0.5956], ["O", "8b", 0.2023, 0.0112, 0.2357]], "relaxed_in": "r²SCAN+rVV10", "starting_structure": "a calculated one from the Materials Project"}, "ground_state": {"method": "r²SCAN+rVV10", "program": "dft", "energy_above_hull_meV_per_atom": 0, "magnetic_order": "none"}, "notes_on_the_results": {"notes": ["Where the asymmetry is near 1, Vzz's sign and axis say little."]}, "run_times": {"this_property": ["r²SCAN+rVV10 single point with electric field gradients (58 atoms, 96 k-points, 800 eV cutoff): 4.1 min on 16 vCPUs (Intel Xeon)."]}}